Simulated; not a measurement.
{"formula": "Hf2RuPdBi2", "space_group": "I-42d", "property": "point defect", "of": {"defect": "Pd vacancy"}, "method": {"name": "r²SCAN supercell at one k-point, searched from several starting structures in PBEsol, corrected for its size, and set against HSE06's band edges", "program": "VASP 6.6.1, with our DFT code for the band edges and the permittivity, and pydefect 0.10.1 for the correction"}, "notes": ["The remaining notes are on the crystal's structure and ground state.", "Without spin–orbit coupling, the gap in r²SCAN of a compound of Pb, Bi or Po can be far wider than the real one, as it is in PbTe and Bi₂Te₃."], "caution": "Some of these results are doubtful; see the notes after them.", "structure": {"cell": {"a": 6.424, "c": 12.797}, "sites": [["Hf", "8d", 0.2403, 0.25, 0.125], ["Ru", "4a", 0, 0, 0], ["Pd", "4b", 0, 0, 0.5], ["Bi", "8d", 0.7517, 0.25, 0.125]], "relaxed_in": "r²SCAN", "starting_structure": "a calculated one from the Open Quantum Materials Database"}, "values": {"host_band_gap_eV": 0.55, "stable_charges": [0], "transition_levels": [], "formation_energy_with_fermi_level_at_valence_band_top_eV": {"0": 1.26}, "formation_energy_with_fermi_level_in_mid_gap_eV": 1.26, "growth_for_these_energies": {"favours_the_defect": "most", "chemical_potentials_from_elements_at_0_K_eV": {"Pd": -1.01}, "in_equilibrium_with": ["the phases into which the crystal would decompose, in its place", "elemental Bi", "solid Hf₈Bi₉ (structure by analogy)", "solid Hf₃Pd₄Bi₄ from our own calculations"]}}, "ground_state": {"method": "r²SCAN", "program": "our DFT code", "energy_above_hull_meV_per_atom": 31, "magnetic_order": "none"}, "notes_on_the_results": {"notes": ["Charges from +2 to −2 were calculated, in a supercell of 60 atoms whose images lie 12.0 Å apart. There, at one mean-value k-point, away from Γ, VASP relaxed ten defect structures with PBEsol, and then, with r²SCAN, the best at each charge that the defect held. A relaxation stops, often at its first step in the second functional, once it is predicted to gain under 4 meV more in the first or 8 meV in the second, and that gain is counted. One that runs out of steps may have up to 50 meV left. The size correction (after Kumagai and Oba) uses a static permittivity of 25 to 26 by axis, from our DFT code's perturbation theory with r²SCAN. That functional gives this crystal a direct gap of only 0.34 eV, so the permittivity is a rough one, from a coarse k-mesh that avoids the points of high symmetry.", "Aligned by the mean electrostatic potential, HSE06's valence-band top lies 0.13 eV below r²SCAN's, and its conduction-band bottom 0.09 eV above r²SCAN's, whose gap is 0.33 eV with the supercell's settings. These values leave out spin–orbit coupling, which widens the ground state's gap by 0.03 eV. Unless it is said below, a deep level stays put while those edges move, so its depth changes by that edge's shift.", "The defect is neutral at every Fermi level, with no level in the gap.", "At a charge of 0, its 4 nearest Bi (at first 2.78 Å away) move about 0.15 Å inwards, and its 4 nearest Hf (at first 2.81 Å away) move by under 0.05 Å on average.", "These energies put the crystal 31 meV per atom above its competing phases of other formulas, so it is taken as level with them, which narrows the chemical potentials' range or fixes them."], "on_the_method": {"known_error": "This sort of defect wasn't checked systematically, but donors' levels deeper than 0.1 eV were 0.4 eV from measured ones on average, and anion vacancies' 0.6 eV; formation energies were 0.5 eV off for Schottky and Frenkel pairs, nearly all in halides, and a like calculation of neutral oxygen vacancies was 0.8 eV off."}}, "run_times": {"this_property": ["Our DFT code, r²SCAN single point (12 atoms, 32 k-points): 10 s on 4 vCPUs (AMD EPYC).", "Our DFT code, HSE06 single point with band energies (12 atoms, 75 k-points, bands at 2 k-points): 2.3 min on 16 vCPUs (AMD EPYC).", "Our DFT code, r²SCAN single point with band energies (12 atoms, 75 k-points, bands at 4 k-points): 17 s on 4 vCPUs (AMD EPYC).", "Our DFT code, r²SCAN DFPT permittivity and Born charges with their ground state (12 atoms, 32 k-points): 19 min on 4 vCPUs (AMD EPYC).", "Our DFT code, r²SCAN DFPT Γ-point phonons with their ground state (12 atoms, 32 k-points): 15 min on 16 vCPUs (AMD EPYC).", "pydefect, finite-size charge corrections, 8 runs: 2 s each on 4 vCPUs, summing to 16 s.", "Its runs, timed or not, include those on the perfect crystal, and any on an element, but not those behind its hull of competing phases."]}}